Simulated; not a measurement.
{"formula": "Mn3Pt", "space_group": "I4/mmm", "property": "surface energy and work function", "of": {"face": "(1 0 1)", "terminations": ["Mn, with Mn at 0.91 Å and Pt at 1.78 Å beneath it as cut", "Mn, with Pt at 0.87 Å beneath it as cut"]}, "method": {"name": "r²SCAN on a slab", "program": "dft", "known_error": "In our r²SCAN tests on four faces of Fe and Ni, work functions were 0.25 to 1.0 eV too low, and Fe's mean surface energy matched measurement; other magnets' are untested."}, "notes": ["The slab was started in the crystal's magnetic order, and no other was tried at the face.", "The surface stress is rough: in our test on one face of a metal, it went from 0.8 to 1.9 N/m with the mesh and the thickness.", "The moments are sizes, for each element's outermost atoms, however deep those lie. Each is within a sphere whose radius is about 0.4 of its atom's shortest bond, so a change in that bond at the face changes the value by that alone.", "The cut breaks 36.6 Mn–Mn (2.68 to 2.82 Å) and 24.4 Mn–Pt (2.77 to 2.78 Å) bonds per nm², for the two new faces together.", "The slab's two sides differ, so its energy and stress are their means, and any pair of numbers is in the order of the terminations.", "The slab is bare and stoichiometric. A learned potential (PET-OMat) chose its cut and starting positions, from which r²SCAN relaxed it, with its middle held. A reconstruction may have been missed, and no other thickness was tried.", "The values leave out spin–orbit coupling.", "The remaining notes are on the crystal's structure and ground state.", "r²SCAN can give a metal moments that are too large, or that the real one lacks, and can choose the wrong order.", "r²SCAN's large moments on Mn made several metals' volumes over 5% too large in our tests."], "caution": "The crystal's structure or ground state is in some doubt; see the notes after the results.", "values": {"mean_surface_energy_J_per_m2": 1.77, "work_function_eV": [3.68, 3.68], "mean_tensile_surface_stress_averaged_over_directions_N_per_m": 1.5, "outer_atoms_move_out_from_slab_middle_A": [{"Mn": -0.05}, {"Mn": 0.06}], "moment_within_spheres_of_topmost_atoms_μB": [{"Mn": 4.2}, {"Mn": 4.32}], "their_moment_within_spheres_in_the_crystal_μB": [{"Mn": 3.77}, {"Mn": 3.9}]}, "structure": {"cell": {"a": 3.914, "c": 7.632}, "sites": [["Mn", "2a", 0, 0, 0], ["Mn", "4d", 0, 0.5, 0.25], ["Pt", "2b", 0, 0, 0.5]], "relaxed_in": "r²SCAN", "starting_structure": "a calculated one from the Alexandria database", "slab": {"atoms": 16, "thickness_A": 14.2, "surface_cell": {"a": 3.81, "b": 4.71, "gamma": 113.9}}}, "ground_state": {"method": "r²SCAN", "program": "dft", "energy_above_hull_meV_per_atom": 0, "magnetic_order": "antiferromagnetic"}, "notes_on_the_results": {"notes": ["Another cut of this face gives 1.75 J/m².", "The remaining notes are on the crystal's structure and ground state.", "A non-collinear magnetic order, of which none was calculated, is likely to be lower.", "In its magnetic order, a distortion strains the crystal by up to 2.6% and shifts atoms by up to 0.05 Å, which is averaged out in the structure that is given."]}, "run_times": {"this_property": ["The learned potential PET-OMat, first guess at the structure, which DFT may not use (8 atoms): 13 s on 4 vCPUs (AMD EPYC).", "The learned potential PET-OMat, screening and relaxations of candidate slabs, 3 runs (at most 96 atoms): from 28 s (1 face) to 90 s (13 faces) on 16 vCPUs (AMD EPYC), summing to 2.5 min.", "r²SCAN relaxation in a fixed cell, 4 runs (spin-polarised, cell with vacuum): from 2.1 min (16 atoms, 100 k-points, 5 steps) to 3.9 min (40 atoms, 30 k-points, 5 steps) on 16 vCPUs (Intel Xeon), summing to 11 min.", "r²SCAN single point, 8 runs (spin-polarised): from 53 s (16 atoms, 225 k-points, cell with vacuum) to 5.2 min (40 atoms, 64 k-points, cell with vacuum) on 16 vCPUs, summing to 20 min.", "Together these used 8.9 vCPU-hours.", "These runs were for 4 cuts of its faces together."]}}